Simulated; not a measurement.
{"formula": "Pd2InSn2", "space_group": "Pmmn", "property": "electric field gradients and quadrupole couplings", "method": {"name": "r²SCAN", "program": "our DFT code", "known_error": "In our tests on 74 crystals, 83 quadrupole couplings of various elements lay typically 10% from the measured ones, and within 25% four times in five, though small ones can be far off."}, "notes": ["The gradients are for atoms at rest. Vzz is the tensor's principal value of largest size. A coupling is the size of eQVzz/h, for the isotope's tabulated quadrupole moment Q (Stone, IAEA, INDC(NDS)-0833, 2021). A site's number counts its element's sites in the structure's order.", "Spin–orbit coupling is left out, which can move the gradients at and beside In and Sn. In our tests it moved some heavy elements' by next to nothing, and Bi's in Bi₂Se₃ by over half."], "caution": "Some of these results are doubtful; see the notes after them.", "structure": {"origin_choice": 2, "cell": {"a": 4.614, "b": 4.656, "c": 9.604}, "sites": [["Pd", "2a", 0.25, 0.25, 0.0029], ["Pd", "2a", 0.25, 0.25, 0.6623], ["In", "2b", 0.25, 0.75, 0.8262], ["Sn", "2b", 0.25, 0.75, 0.17], ["Sn", "2b", 0.25, 0.75, 0.5029]], "relaxed_in": "r²SCAN", "starting_structure": "a calculated one from the Alexandria database"}, "values": {"sites": {"Pd1": {"Vzz_1e21_V_per_m2": 0.75, "asymmetry": 0.54, "isotope": "105Pd", "quadrupole_coupling_size_MHz": 12.0, "highest_NQR_line_MHz": 3.42}, "Pd2": {"Vzz_1e21_V_per_m2": 1.7, "asymmetry": 0.5, "isotope": "105Pd", "quadrupole_coupling_size_MHz": 27.1, "highest_NQR_line_MHz": 7.78}, "In": {"Vzz_1e21_V_per_m2": 5.33, "asymmetry": 0.66, "Vzz_axis": "along a", "isotope": "115In", "quadrupole_coupling_size_MHz": 99.5, "highest_NQR_line_MHz": 16.0}, "Sn1": {"Vzz_1e21_V_per_m2": -6.39, "asymmetry": 0.33}, "Sn2": {"Vzz_1e21_V_per_m2": 0.77, "asymmetry": 0.4}}}, "ground_state": {"method": "r²SCAN", "program": "our DFT code", "energy_above_hull_meV_per_atom": 62, "magnetic_order": "none"}, "notes_on_the_results": {"notes": ["By Löwdin's projections, In's p orbital along the axis of Vzz holds 0.63 electrons, and the two across it 0.71 each on average. These counts move charge from anions to cations, so they compare only between sites with like neighbours, and to about 0.03 electron. In our tests an imbalance of under 0.2 electron followed the gradient poorly.", "The gradient at Pd1 and Pd2 is what is left of large parts that cancel. In our repeats of gradients over 0.3 × 10²¹ V/m² that passed our other checks, our DFT code's and VASP's sizes differed by over a quarter at 3 of 36 sites of Pd and 12 of 55 of Pt.", "At Pd1, Pd2, Sn1 and Sn2, a coarser mesh of k-points may change the gradient by up to a quarter, or by 0.04 × 10²¹ V/m² where it is small."]}, "run_times": {"this_property": ["Our DFT code, r²SCAN single point with electric field gradients, 2 runs (10 atoms): 11 s (900 k-points) and 21 s (1,872 k-points) on 16 vCPUs (AMD EPYC).", "Our DFT code, r²SCAN single point (10 atoms, 448 k-points): 27 s on 4 vCPUs (AMD EPYC).", "Together these used 10 vCPU-minutes."]}}